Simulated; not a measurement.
{"formula": "Hf2ON2", "space_group": "P1", "property": "orbital make-up of the electronic states", "method": {"name": "r²SCAN, with Löwdin's projections of the states", "program": "our DFT code", "known_error": "In our tests on 61 crystals, our DFT code and VASP agreed within 0.05 eV on a centre and 1 point on a share nine times in ten, but another choice of orbitals often changes a share by 10 to 60% of itself, and typically moves a centre by 0.1 eV, or by 0.3 for an early metal's d and 0.7 for a metal's p."}, "notes": ["Our DFT code projects the states on free atoms' orbitals, made orthogonal by Löwdin's method, and our own script averages over energy, so counts and shares are approximate.", "A shell's centre is the mean energy of the middle 80% of its filled states, over all its element's atoms, and its marks are the means around their 10% and 90% points. Its count includes its share of the bonds, so a formally empty shell has one too.", "What a shell has below the lowest energy that is counted, as in the 2s bands of N, O and F, is left out, so its count can be short.", "Energies are from the valence-band top, and states are counted down to −12 eV. A shell may have gaps between its marks, so its centre is a mean and needn't be a level. Weight in a distant band can pull a mark far out, and the centre too.", "The shares of the highest filled and the lowest empty state are means over any states that are degenerate with them. Those within 0.3 eV can differ, since a flatter band nearby can outweigh that state.", "The rest of the states lies in shells that aren't named, such as most elements' outer s, or in no orbital, as between the atoms. Most metals' empty p shells aren't projected on, so their neighbours' counts and shares take in part of that weight.", "These states are calculated without spin–orbit coupling, which would split Hf 5d.", "The remaining notes are on the crystal's structure and ground state.", "The gap in r²SCAN is typically 20 to 30% too narrow, by our tests."], "structure": {"cell": {"a": 8.683, "b": 8.697, "c": 8.703, "alpha": 109.4, "beta": 109.28, "gamma": 109.41}, "sites": [["Hf", "1a", 0, 0, 0], ["Hf", "1a", 0.001, 0.4972, 0.4972], ["Hf", "1a", 0.0451, 0.2463, 0.7127], ["Hf", "1a", 0.219, 0.4575, 0.1695], ["Hf", "1a", 0.238, 0.205, 0.4525], ["Hf", "1a", 0.2668, 0.7203, 0.9865], ["Hf", "1a", 0.2845, 0.9642, 0.7393], ["Hf", "1a", 0.4777, 0.1885, 0.2234], ["Hf", "1a", 0.5068, 0.9293, 0.4328], ["Hf", "1a", 0.509, 0.4319, 0.9317], ["Hf", "1a", 0.5496, 0.7605, 0.7259], ["Hf", "1a", 0.7259, 0.474, 0.6853], ["Hf", "1a", 0.7566, 0.2094, 0.9546], ["Hf", "1a", 0.7657, 0.7199, 0.4655], ["Hf", "1a", 0.7875, 0.9645, 0.2533], ["Hf", "1a", 0.9668, 0.6826, 0.2116], ["O", "1a", 0.21, 0.9414, 0.9457], ["O", "1a", 0.2912, 0.6982, 0.7296], ["O", "1a", 0.4826, 0.4892, 0.703], ["O", "1a", 0.483, 0.6702, 0.4344], ["O", "1a", 0.4968, 0.1844, 0.4833], ["O", "1a", 0.527, 0.2292, 0.0147], ["O", "1a", 0.9873, 0.4869, 0.7407], ["O", "1a", 0.9889, 0.4372, 0.2368], ["N", "1a", 0.0203, 0.254, 0.4568], ["N", "1a", 0.0301, 0.9428, 0.2272], ["N", "1a", 0.0319, 0.7571, 0.4988], ["N", "1a", 0.2226, 0.7223, 0.2064], ["N", "1a", 0.2487, 0.1712, 0.6942], ["N", "1a", 0.2745, 0.2641, 0.2416], ["N", "1a", 0.3016, 0.4911, 0.9748], ["N", "1a", 0.5135, 0.9864, 0.6929], ["N", "1a", 0.5243, 0.9579, 0.1942], ["N", "1a", 0.7063, 0.6783, 0.1936], ["N", "1a", 0.7246, 0.4375, 0.4203], ["N", "1a", 0.7411, 0.977, 0.9991], ["N", "1a", 0.7656, 0.4509, 0.9273], ["N", "1a", 0.7888, 0.9874, 0.5153], ["N", "1a", 0.8003, 0.7473, 0.74], ["N", "1a", 0.9831, 0.208, 0.9231]], "relaxed_in": "r²SCAN", "starting_structure": "a calculated one from the Materials Project"}, "values": {"filled_shells": {"Hf 5d": {"electrons_per_atom": 1.9, "centre_eV": -3.45, "lower_mark_eV": -5.4, "upper_mark_eV": -1.3}, "O 2p": {"electrons_per_atom": 5.0, "centre_eV": -4.24, "lower_mark_eV": -5.6, "upper_mark_eV": -1.9}, "N 2p": {"electrons_per_atom": 4.2, "centre_eV": -2.3, "lower_mark_eV": -4.4, "upper_mark_eV": -0.7}}, "shares_within_0.3_eV_of_the_valence_band_top_percent": {"N 2p": 81, "Hf 5d": 10, "O 2p": 4, "the rest": 5}, "shares_within_0.3_eV_of_the_conduction_band_bottom_percent": {"Hf 5d": 89, "N 2p": 6, "O 2p": 2, "the rest": 2}, "shares_of_the_highest_filled_state_percent": {"N 2p": 85, "Hf 5d": 8, "O 2p": 3, "the rest": 5}, "shares_of_the_lowest_empty_state_percent": {"Hf 5d": 91, "N 2p": 5, "O 2p": 2, "the rest": 2}}, "ground_state": {"method": "r²SCAN", "program": "our DFT code", "energy_above_hull_meV_per_atom": 2, "magnetic_order": "none"}, "run_times": {"this_property": ["Our DFT code, r²SCAN single point with density of states (40 atoms, 4×4×4 k-mesh, 8×8×8 k-mesh for the density of states): 17 min on 16 vCPUs (AMD EPYC)."]}}